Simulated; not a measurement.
{"material": "amorphous Al₀.₈Ga₀.₂O₁.₅ on GaN", "family": "amorphous insulators on GaN and silicon carbide", "design": {"channel": "GaN", "host": "Al", "guest": "Ga", "share": 0.2, "nitrogen": 0}, "what": "one cell of amorphous Al₀.₈Ga₀.₂O₁.₅", "formula": "Al40Ga10O75", "method": "Quenched from the melt with the learned potential PET-MAD, which also gave the vibrations, and relaxed with its cell in r²SCAN (our DFT code). The gap with vibrations is from one snapshot, so its difference from the gap at rest is noisy. A gap is at Γ. It passes over one filled level for every 20 anions, and up to as many empty ones that are spread over fewer than ten atoms. Our DFT code is version 0.2.0, and VASP is version 6.6.1, in our patched build r10. PET-MAD gives forces in two ways, as the gradient of its energy and by a quicker direct prediction, which needn't agree with it. This cell was quenched with the gradient, and the glasses in the method's own check against measurements with the direct forces. The optical permittivity is from r²SCAN in VASP.", "check_against_measurements": {"summary": "Barriers for holes were compared with 18 photoemission values from three groups, mostly of simple oxides on GaN. A change of insulator within one group's values was 0.63 eV off, against 1.03 eV for predicting no change, but among the metal oxides alone it was hardly better than predicting no change. Barriers for electrons failed the same check (1.6 eV off, no better than no change), and oxynitrides, the interface's own dipole and the other properties are unchecked.", "properties": {"barrier for holes": {"bar": "missed, with an error in a change of 0.63 eV, where 0.5 was allowed and predicting no change gives 1.03", "least_change_taken_as_resolved": "0.65 eV"}}, "failed": {"barrier for electrons": "an error in a change of 1.63 eV, against a bar of 0.50 and 1.60 for predicting no change"}}, "known_limit": "Against 12 measured cases on GaN and SiC, ten of this method's conduction edges were within about 0.8 eV, as often high as low. MgO's was about 3 eV too low, and that of an oxide of Al and Ti 1.5 eV too high. So a change in the barrier for electrons between insulators was no better than predicting none.", "caveats": ["By our own rule, a cell is partly crystallised if its cations' strongest Bragg peak is over half a perfect crystal's. Glassy ones have 0.15 to 0.4 of it, and some lie between.", "The hybrid's gaps of these glasses can miss those of real films by about 2 eV either way. Silica's is 9.9 eV against a measured 8.9 (Afanas'ev and Stesmans, 2000), and MgO's barriers on GaN are 2.3 eV for holes and 0.1 for electrons, against a measured 1.2 and 2.8 (Supardan and colleagues, 2019)."], "quench_ps": 14.7, "partly_crystallised": false, "density_g_cm3": 3.477, "optical_permittivity_zz": 2.888, "gap_ev": {"r2scan": 3.702, "hse06": 4.823, "dielectric_dependent_pbe0": 6.542, "dielectric_dependent_pbe0_with_vibrations": 6.325}, "cations": {"Al": {"anions_around": 4.425, "median_bond_angstrom": 1.8}, "Ga": {"anions_around": 4.5, "median_bond_angstrom": 1.89}}, "largest_force_left_ev_angstrom": 0.026, "structure_from_learned_potential": {"lattice_angstrom": [[11.252, 0.0, 0.0], [0.0, 11.252, 0.0], [0.0, 0.0, 11.252]], "sites_fractional": [["O", 0.7058, 0.9522, 0.2861], ["O", 0.5391, 0.6444, 0.2509], ["Ga", 0.7994, 0.6577, 0.0082], ["O", 0.1637, 0.6285, 0.0196], ["Al", 0.9165, 0.7965, 0.2336], ["O", 0.2475, 0.3961, 0.9907], ["O", 0.8407, 0.3242, 0.8079], ["Al", 0.5515, 0.8357, 0.9114], ["Al", 0.165, 0.1742, 0.4629], ["O", 0.0547, 0.9097, 0.6266], ["O", 0.5702, 0.0224, 0.105], ["O", 0.3744, 0.6871, 0.4287], ["Al", 0.4403, 0.4338, 0.4457], ["Al", 0.9521, 0.4988, 0.2292], ["O", 0.7081, 0.8158, 0.9351], ["Al", 0.7478, 0.3794, 0.693], ["O", 0.0332, 0.7231, 0.7806], ["Ga", 0.499, 0.0638, 0.8345], ["O", 0.9968, 0.6622, 0.2322], ["Al", 0.9955, 0.0206, 0.724], ["O", 0.6643, 0.4413, 0.2486], ["O", 0.4312, 0.9055, 0.5326], ["O", 0.1766, 0.8476, 0.4161], ["Al", 0.9434, 0.2708, 0.3253], ["O", 0.4579, 0.1729, 0.6113], ["O", 0.6603, 0.1413, 0.9141], ["Al", 0.0952, 0.5457, 0.5926], ["O", 0.0832, 0.2901, 0.8542], ["O", 0.904, 0.3432, 0.1896], ["O", 0.2876, 0.0685, 0.4547], ["O", 0.6158, 0.4365, 0.7725], ["Al", 0.5268, 0.657, 0.0903], ["Al", 0.886, 0.6687, 0.7289], ["O", 0.4573, 0.9088, 0.2993], ["O", 0.6231, 0.8053, 0.4687], ["O", 0.8244, 0.6032, 0.8509], ["Al", 0.7843, 0.2344, 0.9208], ["Al", 0.0645, 0.1574, 0.9288], ["O", 0.6435, 0.5877, 0.0173], ["O", 0.6088, 0.0867, 0.4288], ["Al", 0.3844, 0.3152, 0.9619], ["O", 0.38, 0.606, 0.1121], ["Al", 0.8347, 0.1759, 0.5734], ["Ga", 0.7506, 0.1126, 0.3082], ["O", 0.3491, 0.0315, 0.7444], ["O", 0.0401, 0.084, 0.4588], ["Al", 0.8412, 0.8927, 0.9452], ["O", 0.9453, 0.599, 0.5944], ["Al", 0.1804, 0.4222, 0.3363], ["O", 0.7943, 0.7805, 0.652], ["Al", 0.3747, 0.0382, 0.589], ["O", 0.596, 0.9368, 0.7765], ["Al", 0.4785, 0.7556, 0.5235], ["Al", 0.938, 0.0688, 0.1141], ["O", 0.1796, 0.8732, 0.9761], ["O", 0.4453, 0.1722, 0.9417], ["O", 0.5511, 0.542, 0.4576], ["O", 0.5447, 0.8131, 0.0848], ["O", 0.9618, 0.166, 0.6771], ["O", 0.1115, 0.4731, 0.2075], ["O", 0.1795, 0.6811, 0.5891], ["Al", 0.2146, 0.6881, 0.4311], ["Al", 0.6111, 0.4653, 0.9253], ["O", 0.4144, 0.9378, 0.9399], ["O", 0.2672, 0.8087, 0.7663], ["O", 0.9095, 0.1255, 0.2514], ["Al", 0.6472, 0.5725, 0.3367], ["Ga", 0.0827, 0.741, 0.9375], ["O", 0.2806, 0.5602, 0.8275], ["O", 0.4601, 0.4534, 0.9556], ["O", 0.2355, 0.6801, 0.2702], ["Ga", 0.3057, 0.9352, 0.357], ["Ga", 0.5609, 0.5235, 0.6364], ["O", 0.7037, 0.3535, 0.9997], ["Al", 0.3816, 0.617, 0.2757], ["Al", 0.8548, 0.4971, 0.5048], ["Al", 0.3149, 0.5401, 0.9851], ["O", 0.468, 0.2775, 0.1202], ["O", 0.6923, 0.2487, 0.6177], ["O", 0.9124, 0.1632, 0.9773], ["O", 0.4681, 0.705, 0.8946], ["Ga", 0.0338, 0.9267, 0.4577], ["O", 0.1122, 0.2804, 0.3555], ["O", 0.9091, 0.8347, 0.3971], ["Al", 0.5742, 0.1696, 0.0517], ["Al", 0.7699, 0.3994, 0.135], ["O", 0.1, 0.4424, 0.7077], ["Al", 0.6876, 0.9004, 0.1352], ["Al", 0.1987, 0.4034, 0.8328], ["O", 0.8723, 0.9554, 0.8064], ["O", 0.5179, 0.3035, 0.406], ["O", 0.1538, 0.5296, 0.4478], ["Ga", 0.4336, 0.937, 0.1257], ["O", 0.6779, 0.2106, 0.1898], ["O", 0.0146, 0.9124, 0.182], ["O", 0.7249, 0.5072, 0.6011], ["O", 0.8926, 0.3643, 0.6003], ["O", 0.3415, 0.46, 0.3276], ["O", 0.7931, 0.0235, 0.5954], ["O", 0.4253, 0.4196, 0.599], ["O", 0.0963, 0.0931, 0.0688], ["Al", 0.2678, 0.9446, 0.8551], ["Al", 0.1352, 0.7902, 0.6844], ["Al", 0.3537, 0.2897, 0.654], ["O", 0.2793, 0.9588, 0.1872], ["Al", 0.1463, 0.9509, 0.1087], ["O", 0.7805, 0.6185, 0.4063], ["O", 0.7772, 0.7672, 0.1637], ["O", 0.2281, 0.262, 0.5713], ["O", 0.8212, 0.218, 0.4216], ["O", 0.8131, 0.9817, 0.0686], ["O", 0.9297, 0.4408, 0.3783], ["O", 0.9349, 0.7759, 0.9925], ["Al", 0.9851, 0.3201, 0.7278], ["Al", 0.5797, 0.2069, 0.5184], ["O", 0.8498, 0.5347, 0.1109], ["O", 0.1149, 0.0389, 0.8296], ["Al", 0.3688, 0.6805, 0.7789], ["Al", 0.7461, 0.9282, 0.7064], ["Al", 0.1348, 0.6227, 0.1714], ["Al", 0.5836, 0.9388, 0.3881], ["Ga", 0.7852, 0.7643, 0.4849], ["Ga", 0.5589, 0.3114, 0.2477], ["O", 0.4741, 0.6677, 0.6566], ["O", 0.325, 0.3124, 0.8017]]}, "structure_after_r2scan": {"lattice_angstrom": [[10.997, -0.043, 0.02], [-0.043, 11.446, 0.109], [0.02, 0.109, 11.295]], "sites_fractional": [["O", 0.7086, 0.9563, 0.2925], ["O", 0.5429, 0.648, 0.248], ["Ga", 0.8002, 0.6565, 0.9986], ["O", 0.1655, 0.6287, 0.0197], ["Al", 0.916, 0.7954, 0.2384], ["O", 0.2427, 0.3952, 0.9898], ["O", 0.8406, 0.3198, 0.8039], ["Al", 0.5534, 0.8363, 0.9109], ["Al", 0.1642, 0.1735, 0.4621], ["O", 0.0589, 0.9123, 0.6274], ["O", 0.5685, 0.0217, 0.1102], ["O", 0.3776, 0.6894, 0.4301], ["Al", 0.4413, 0.4306, 0.4451], ["Al", 0.9525, 0.5039, 0.23], ["O", 0.7125, 0.8032, 0.9235], ["Al", 0.7483, 0.3761, 0.6888], ["O", 0.0327, 0.722, 0.7797], ["Ga", 0.4988, 0.0664, 0.8424], ["O", 0.9991, 0.6648, 0.2344], ["Al", 0.9967, 0.0214, 0.7218], ["O", 0.6637, 0.4436, 0.2452], ["O", 0.4359, 0.9074, 0.5363], ["O", 0.1765, 0.8482, 0.4155], ["Al", 0.9425, 0.2736, 0.3205], ["O", 0.4558, 0.1741, 0.6109], ["O", 0.6502, 0.1496, 0.9177], ["Al", 0.0984, 0.5492, 0.5954], ["O", 0.085, 0.2855, 0.8491], ["O", 0.9036, 0.351, 0.1881], ["O", 0.2889, 0.0683, 0.4546], ["O", 0.6146, 0.4337, 0.7706], ["Al", 0.5275, 0.6594, 0.0871], ["Al", 0.8848, 0.6656, 0.7278], ["O", 0.4588, 0.9084, 0.3014], ["O", 0.6244, 0.8046, 0.4704], ["O", 0.8237, 0.5938, 0.8478], ["Al", 0.7814, 0.238, 0.9218], ["Al", 0.0644, 0.1551, 0.9253], ["O", 0.6432, 0.5847, 0.0167], ["O", 0.6065, 0.0869, 0.4319], ["Al", 0.3817, 0.3134, 0.9645], ["O", 0.3804, 0.6007, 0.1134], ["Al", 0.835, 0.1697, 0.5712], ["Ga", 0.7485, 0.1151, 0.3088], ["O", 0.3519, 0.0296, 0.7452], ["O", 0.0384, 0.0821, 0.4544], ["Al", 0.8413, 0.8882, 0.9455], ["O", 0.9457, 0.6009, 0.5941], ["Al", 0.1772, 0.4266, 0.3414], ["O", 0.7942, 0.7787, 0.6532], ["Al", 0.3771, 0.0379, 0.59], ["O", 0.5992, 0.9407, 0.7831], ["Al", 0.4778, 0.758, 0.5269], ["Al", 0.9343, 0.0682, 0.1118], ["O", 0.1775, 0.872, 0.9766], ["O", 0.4299, 0.166, 0.9506], ["O", 0.5515, 0.5386, 0.4535], ["O", 0.5485, 0.8145, 0.083], ["O", 0.9632, 0.1653, 0.6736], ["O", 0.1147, 0.4796, 0.2103], ["O", 0.1817, 0.6846, 0.5889], ["Al", 0.2153, 0.6917, 0.4302], ["Al", 0.613, 0.4668, 0.9217], ["O", 0.4152, 0.936, 0.9414], ["O", 0.2684, 0.8081, 0.7693], ["O", 0.9078, 0.1323, 0.2444], ["Al", 0.6495, 0.573, 0.3334], ["Ga", 0.0852, 0.7389, 0.9351], ["O", 0.2808, 0.5598, 0.8288], ["O", 0.4598, 0.4503, 0.9557], ["O", 0.2395, 0.6849, 0.2702], ["Ga", 0.3052, 0.9389, 0.3557], ["Ga", 0.5584, 0.5214, 0.6343], ["O", 0.7081, 0.3585, 0.9976], ["Al", 0.3853, 0.6179, 0.2784], ["Al", 0.8576, 0.4981, 0.5037], ["Al", 0.3145, 0.5363, 0.9866], ["O", 0.4621, 0.2791, 0.1203], ["O", 0.6939, 0.2459, 0.6156], ["O", 0.9095, 0.1634, 0.9765], ["O", 0.4683, 0.7064, 0.8982], ["Ga", 0.0335, 0.9276, 0.459], ["O", 0.1124, 0.2832, 0.3569], ["O", 0.9115, 0.8319, 0.4003], ["Al", 0.5643, 0.167, 0.0586], ["Al", 0.7714, 0.4099, 0.1293], ["O", 0.1028, 0.4433, 0.7074], ["Al", 0.6872, 0.9025, 0.1462], ["Al", 0.199, 0.403, 0.8327], ["O", 0.8746, 0.9534, 0.8073], ["O", 0.5171, 0.3026, 0.4041], ["O", 0.1539, 0.5341, 0.4498], ["Ga", 0.4318, 0.9323, 0.1247], ["O", 0.6705, 0.2089, 0.191], ["O", 0.0092, 0.9143, 0.1832], ["O", 0.7241, 0.5037, 0.5981], ["O", 0.8968, 0.3679, 0.5982], ["O", 0.3415, 0.4627, 0.3293], ["O", 0.7962, 0.0195, 0.5964], ["O", 0.4226, 0.4164, 0.5973], ["O", 0.0959, 0.0885, 0.0639], ["Al", 0.2678, 0.9435, 0.8552], ["Al", 0.1366, 0.7908, 0.6833], ["Al", 0.3509, 0.2869, 0.6555], ["O", 0.2771, 0.9581, 0.1869], ["Al", 0.1431, 0.9486, 0.107], ["O", 0.7831, 0.6192, 0.4059], ["O", 0.774, 0.7719, 0.1719], ["O", 0.2229, 0.2565, 0.5742], ["O", 0.8228, 0.2172, 0.4207], ["O", 0.8088, 0.9787, 0.0635], ["O", 0.9292, 0.4423, 0.3766], ["O", 0.9354, 0.7724, 0.9928], ["Al", 0.9879, 0.3175, 0.7227], ["Al", 0.5789, 0.2069, 0.5165], ["O", 0.8535, 0.5425, 0.109], ["O", 0.1164, 0.0391, 0.8285], ["Al", 0.3697, 0.6802, 0.7819], ["Al", 0.7476, 0.9239, 0.7079], ["Al", 0.1391, 0.6267, 0.1716], ["Al", 0.5833, 0.9402, 0.3952], ["Ga", 0.7862, 0.7597, 0.4868], ["Ga", 0.557, 0.3147, 0.2452], ["O", 0.4746, 0.6658, 0.6579], ["O", 0.3279, 0.3139, 0.8022]]}, "run_times": ["r²SCAN and HSE06 on the channel's crystal in our DFT code (4 atoms): 11 s on 16 vCPUs (Intel Xeon).", "melt and quench of the insulator on the channel with PET-MAD, 10 runs (302 atoms): 736 to 3,460 s each on 16 vCPUs (AMD EPYC, Intel Xeon).", "r²SCAN relaxation of the stack in our DFT code, 10 runs (392 atoms): 294 to 611 s each on 16 vCPUs (AMD EPYC, Intel Xeon).", "melt, quench and vibrations of the glass with PET-MAD, on its energy's gradient, 6 runs (125 atoms): 4,374 to 4,922 s each on 4 vCPUs (AMD EPYC).", "r²SCAN relaxation of the glass in our DFT code, 6 runs (125 atoms): 120 to 239 s each on 16 vCPUs (AMD EPYC, Intel Xeon).", "levels of the glass in our DFT code, once with HSE06 and twice with dielectric-dependent PBE0, 6 runs (125 atoms): 197 to 391 s each on 16 vCPUs (AMD EPYC, Intel Xeon)."]}